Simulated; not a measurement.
{"formula": "NaLiOsBr6", "space_group": "P-31c", "property": "Mössbauer parameters", "of": {"nucleus": "189Os"}, "method": {"name": "r²SCAN+rVV10", "program": "dft", "known_error": "These runs use the DFT code's usual PAW data, as the ground state did."}, "notes": ["The parameters are for atoms at rest. Velocities are for the γ ray of 36.2 keV. The coupling is eQVzz, for the ground level's tabulated quadrupole moment Q of +860 mb (Stone, IAEA, INDC(NDS)-0833, 2021).", "The hyperfine field rests on the calculated magnetic order, leaves out its orbital and dipolar parts, which can be as large, and isn't given as a value. It has hardly been tested at this nucleus, and may be several times off.", "The isomer shift is against a source of ¹⁸⁹Ir, from the density at the nucleus by a straight line that is fitted to the measured shifts of 5 sites. So few sites, none of them in an alloy, make the known error itself unsure, and three of them are complex ions, which we calculated in salts of our own choice. We haven't compared this nucleus's calculated couplings with measured ones.", "Spin–orbit coupling is left out, which can move the gradients at and beside Os. In our tests it moved some heavy elements' by next to nothing, and Bi's in Bi₂Se₃ by over half.", "The gradients are those of the magnetic state, whose order, uneven filling of the orbitals or slight distortion can give a site a gradient or an asymmetry that the structure's symmetry forbids.", "The gradient at Os depends on how its open d shell is filled, which spin–orbit coupling, left out here, can change. In our tests on four salts of Fe with nearly degenerate d orbitals, the splittings were mostly 1.6 to 3 times too large.", "The remaining notes are on the crystal's structure and ground state.", "Without a U, the gap in r²SCAN+rVV10 of a compound with moments on an open d shell can be several times too narrow.", "The magnetic orders were compared without spin–orbit coupling, which is strong on Os, and can change which is lowest.", "r²SCAN+rVV10 can choose the wrong magnetic order, or give one to a crystal that really has none."], "caution": "The crystal's structure or ground state is in some doubt; see the notes after the results.", "structure": {"cell": {"a": 6.665, "c": 12.398}, "sites": [["Na", "2b", 0, 0, 0], ["Li", "2c", "1/3", "2/3", 0.25], ["Os", "2d", "2/3", "1/3", 0.25], ["Br", "12i", 0.0206, 0.3695, 0.6339]], "relaxed_in": "r²SCAN+rVV10", "starting_structure": "a calculated one from the Alexandria database"}, "values": {"sites": {"Os": {"isomer_shift_mm_per_s": 1.09, "quadrupole_coupling_mm_per_s": 25.23, "Vzz_1e21_V_per_m2": 35.4, "asymmetry": 0.07, "Vzz_axis": "at 38° to its shortest bond (to Br)", "contact_hyperfine_field_T": null}}}, "ground_state": {"method": "r²SCAN+rVV10", "program": "dft", "energy_above_hull_meV_per_atom": 32, "magnetic_order": "antiferromagnetic"}, "notes_on_the_results": {"notes": ["At Os the calculation gives a contact hyperfine field of size 39.6 T.", "By Löwdin's projections in the DFT code, Os's d orbitals hold 6.51 electrons, and dxy + dx²−y² − (dxz + dyz)/2 − dz² is +0.58, with z along the axis of Vzz. These counts move charge from anions to cations, so they compare only between sites with like neighbours, and to about 0.03 electron. A positive imbalance makes Vzz more positive, but uneven p orbitals, which aren't counted, often outweigh it.", "The remaining notes are on the crystal's structure and ground state.", "In its magnetic order, a distortion strains the crystal by up to 0.3% and shifts atoms by up to 0.02 Å, which is averaged out in the structure that is given.", "The ground state's band edges weren't searched for again with spin–orbit coupling, so its gap with that may be too wide.", "By the formula's charges, its Os has four 5d electrons, and in an octahedron spin–orbit coupling usually leaves such an ion with no moment (J = 0). So the real crystal may well have no moments on Os, and no order of them. In our tests K₂OsBr₆ and Ba₂YIrO₆ kept their moments even with the coupling, though both are really non-magnetic (Warzanowski et al., doi:10.1103/PhysRevB.108.125120, 2023; and Hammerath et al., arXiv:1707.06027, 2017)."]}, "run_times": {"this_property": ["r²SCAN+rVV10 single point with electric field gradients (36 atoms, 54 k-points, spin-polarised): 2.5 min on 16 vCPUs (Intel Xeon).", "r²SCAN+rVV10 single point (36 atoms, 54 k-points, spin-polarised): 3.0 min on 16 vCPUs (Intel Xeon).", "Together these used 89 vCPU-minutes."]}}